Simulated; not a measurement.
{"formula": "Ca2InN", "space_group": "Cmcm", "property": "electric field gradients and quadrupole couplings", "method": {"name": "r²SCAN", "program": "dft", "known_error": "In our tests on 74 crystals, 83 quadrupole couplings of various elements lay typically 10% from the measured ones, and within 25% four times in five, though small ones can be far off."}, "notes": ["The gradients are for atoms at rest. Vzz is the tensor's principal value of largest size. A coupling is the size of eQVzz/h, for the isotope's tabulated quadrupole moment Q (Stone, IAEA, INDC(NDS)-0833, 2021). A site's number counts its element's sites in the structure's order.", "Spin–orbit coupling is left out, which can move the gradients at and beside In. In our tests it moved some heavy elements' by next to nothing, and Bi's in Bi₂Se₃ by over half."], "caution": "Some of these results are doubtful; see the notes after them.", "structure": {"cell": {"a": 3.485, "b": 20.296, "c": 4.971}, "sites": [["Ca", "4c", 0, 0.1216, 0.25], ["Ca", "4c", 0, 0.281, 0.25], ["In", "4c", 0, 0.4618, 0.25], ["N", "4c", 0, 0.6995, 0.25]], "relaxed_in": "r²SCAN", "starting_structure": "a measured one from the Crystallography Open Database"}, "values": {"sites": {"Ca1": {"Vzz_1e21_V_per_m2": 4.99, "asymmetry": 0.49, "isotope": "43Ca", "quadrupole_coupling_size_MHz": 4.93, "highest_NQR_line_MHz": 1.03}, "Ca2": {"Vzz_1e21_V_per_m2": -3.67, "asymmetry": 0.2, "isotope": "43Ca", "quadrupole_coupling_size_MHz": 3.62, "highest_NQR_line_MHz": 0.772}, "In": {"Vzz_1e21_V_per_m2": 14.4, "asymmetry": 0.28, "Vzz_axis": "along a", "isotope": "115In", "quadrupole_coupling_size_MHz": 270, "highest_NQR_line_MHz": 44.6}, "N": {"Vzz_1e21_V_per_m2": 1.71, "asymmetry": 0.77, "isotope": "14N", "quadrupole_coupling_size_MHz": 0.846, "highest_NQR_line_MHz": 0.797}}}, "ground_state": {"method": "r²SCAN", "program": "dft", "energy_above_hull_meV_per_atom": 0, "magnetic_order": "none"}, "notes_on_the_results": {"notes": ["By Löwdin's projections, In's p orbital along the axis of Vzz holds 0.60 electrons, and the two across it 0.81 each on average. These counts move charge from anions to cations, so they compare only between sites with like neighbours, and to about 0.03 electron. They can explain a change of tens of percent in a gradient, but no smaller one.", "At Ca1, Ca2 and N, a coarser mesh of k-points may change the gradient by up to a quarter, or by 0.04 × 10²¹ V/m² where it is small."]}, "run_times": {"this_property": ["r²SCAN single point with electric field gradients, 2 runs (8 atoms): 4 s (1,188 k-points) and 19 s (2,340 k-points) on 16 vCPUs (AMD EPYC).", "r²SCAN single point (8 atoms, 560 k-points): 19 s on 4 vCPUs (AMD EPYC).", "Together these used 7.4 vCPU-minutes."]}}